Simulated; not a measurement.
{"formula": "Ir2CrGe", "space_group": "I4/mmm", "property": "band gap", "method": {"name": "HSE06, without phonons or spin–orbit coupling", "program": "dft", "known_error": "In our tests HSE06 closed several narrow gaps, of up to 0.3 eV, and an optical one of 0.75 eV. A zero can also be false where the real crystal has a lower symmetry."}, "notes": ["The remaining notes are on the crystal's structure and ground state.", "r²SCAN puts the magnetic metals Cr, Fe and Co too low in energy beside many of their compounds, so one that has been made can seem unstable, most of all where that element is among its competing phases.", "r²SCAN can give a metal moments that are too large, or that the real one lacks, and can choose the wrong order."], "values": {"band_gap_eV": 0.0}, "structure": {"cell": {"a": 3.943, "c": 7.12}, "sites": [["Ir", "4d", 0, 0.5, 0.25], ["Cr", "2a", 0, 0, 0], ["Ge", "2b", 0, 0, 0.5]], "relaxed_in": "r²SCAN", "starting_structure": "a calculated one from the Alexandria database"}, "ground_state": {"method": "r²SCAN", "program": "dft", "energy_above_hull_meV_per_atom": 12, "band_gap_eV": 0.0, "band_gap_with_spin_orbit_eV": 0.0, "magnetic_order": "antiferromagnetic"}, "notes_on_the_results": {"notes": ["The valence and conduction bands overlap, by at least 0.42 eV."]}, "run_times": {"this_property": ["HSE06 single point with band energies (8 atoms, 128 k-points, bands at 8 k-points, spin-polarised): 37 s on 16 vCPUs (AMD EPYC).", "HSE06 single point (8 atoms, 128 k-points, spin-polarised): 25 s on 16 vCPUs (AMD EPYC).", "Together these used 17 vCPU-minutes."]}}